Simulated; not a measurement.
{"formula": "TiNbPd2", "space_group": "P4/mmm", "property": "Bader charges", "method": {"name": "r²SCAN, with Bader's analysis of the density", "program": "our DFT code", "known_error": "In our tests on over 100 crystals, our DFT code's and VASP's mean charges of an element differed by 0.01 e in the median, and by about 0.3 e at most, in perchlorates, where our DFT code's match a calculation with all the electrons."}, "notes": ["A Bader charge is not an oxidation state: in a salt it's usually smaller, and in an alloy it also counts how the atoms share the space.", "Our own script averages the atoms' charges, and gives any maximum of the density on a bond between two like atoms of a non-metal or metalloid to those atoms.", "Electrons between the atoms, as in an electride, count as an atom's unless the density has a maximum there."], "values": {"mean_charges_e": {"Ti": 1.24, "Nb": 0.79, "Pd": -1.02}, "mean_basin_volumes_Å3": {"Ti": 10.5, "Nb": 15.2, "Pd": 18.5}}, "structure": {"cell": {"a": 3.951, "c": 4.018}, "sites": [["Ti", "1a", 0, 0, 0], ["Nb", "1c", 0.5, 0.5, 0], ["Pd", "2e", 0, 0.5, 0.5]], "relaxed_in": "r²SCAN", "starting_structure": "a calculated one from the Alexandria database"}, "ground_state": {"method": "r²SCAN", "program": "our DFT code", "energy_above_hull_meV_per_atom": 110, "magnetic_order": "none"}, "run_times": {"this_property": ["Our DFT code, r²SCAN single point with Bader charges (4 atoms, 3,168 k-points): 22 s on 4 vCPUs (Intel Xeon)."]}}